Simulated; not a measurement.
{"formula": "Y17Al12", "space_group": "I-43m", "property": "optical response and colour of a metal", "method": {"name": "r²SCAN", "program": "dft", "known_error": "In our tests on 21 metals, its reflectance near 633 nm missed the measured one by 4 percentage points in the median, but by 19 to 28 in copper, TiN and AuAl₂, and in an earlier test by 38 in VN."}, "notes": ["The spectrum is that of independent particles, without local fields or spin–orbit coupling. The free electrons' damping isn't calculated, but taken as 0.1 eV. The transitions between bands are smeared by 0.1 eV, and their lifetimes, which would smooth peaks and dips, are left out.", "A reflectance is a flat surface's at normal incidence, and the colour is that of its mirror reflection in daylight. They and ε are means over polarisations. The film is free-standing and has that mean ε, and the sunlight is AM1.5G. The sphere is far smaller than the wavelength, and a value for a range is a mean over photon energy.", "The lowest plasmon is taken as the first energy at which ε₁ rises through zero with an ε₂ under 2, or under 5 if that zero is sharp. The strongest peak of energy loss can lie far higher. Over 8 eV ε₁ often grazes zero, so the plasmon can be many eV wide, and another zero could have counted. Its energy hasn't been tested against measurement."], "values": {"unscreened_plasma_energy_of_free_electrons_eV": 1.13, "lowest_plasmon_eV": 13.31, "interband_onset_eV": null, "reflectance_percent": {"450 nm": 55, "550 nm": 58, "633 nm": 58, "650 nm": 59}, "permittivity_at_633_nm": {"ε1": -3.6, "ε2": 22}, "interband_ε2": {"0.5 eV": 93, "0.75 eV": 60, "1 eV": 50, "1.25 eV": 35, "1.5 eV": 26, "2 eV": 22, "3 eV": 13, "5 eV": 6.1}, "plasmonic_quality_−ε1/ε2_at_633_nm": 0.17, "colour_CIELAB": {"L*": 80, "a*": 0, "b*": 2, "C*": 2}, "sunlight_absorbed_by_an_opaque_piece_percent": 39, "daylight_through_a_10_nm_film_percent": 22, "absorption_of_a_small_sphere_in_water_um2_per_um3": {"400 to 700 nm": 16, "700 to 1350 nm": 4.6}, "mean_interband_ε2_from_800_to_2500_nm": 50}, "structure": {"cell": {"a": 11.236}, "sites": [["Y", "2a", 0, 0, 0], ["Y", "8c", 0.1675, 0.1675, 0.1675], ["Y", "24g", 0.1439, 0.1439, 0.451], ["Al", "24g", 0.087, 0.087, 0.7273]], "relaxed_in": "r²SCAN", "starting_structure": "a calculated one from the Alexandria database"}, "ground_state": {"method": "r²SCAN", "program": "dft", "energy_above_hull_meV_per_atom": 98, "magnetic_order": "none"}, "notes_on_the_results": {"notes": ["With the transitions between bands, the lowest plasmon lies at 13.31 eV, where the mean ε₁ rises through zero and ε₂, with the free electrons' part, is 0.20.", "The mean ε₂ of the transitions between bands is already over 1 at 0.3 eV, the lowest energy that is looked at, so no onset is given. A clear window, in which it stays under 1 just above the plasmon, is looked for only where the plasmon lies under 5 eV.", "The absorption of a small sphere of it in water has no strong, clear peak between 0.5 and 5 eV, but rises to 86 μm² per μm³ by 5 eV. The sphere's plasmon needs ε₁ near −3.5 and a small ε₂."]}, "run_times": {"this_property": ["r²SCAN single point with independent-particle optics (29 atoms, 5×5×5 k-mesh, 393 bands, k·p interpolation between the k-points): 64 s on 16 vCPUs (AMD EPYC)."]}}